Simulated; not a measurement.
{"formula": "Sr2Pd4AuSn3", "space_group": "P-4m2", "property": "Mössbauer parameters", "of": {"nucleus": "197Au"}, "method": {"name": "r²SCAN", "program": "dft", "known_error": "Those of linear gold(I) were 11 to 38% too small, and those of square-planar gold(III) up to 1.9 mm/s off, most of all where the measured one is near zero."}, "notes": ["Spin–orbit coupling is left out, which can move the gradients at and beside Au and Sn. In our tests it moved some heavy elements' by next to nothing, and Bi's in Bi₂Se₃ by over half.", "The line was fitted to shifts from −1.47 to +2.45 mm/s, so one outside that range may be further off."], "structure": {"cell": {"a": 4.568, "c": 10.926}, "sites": [["Sr", "2g", 0, 0.5, 0.2565], ["Pd", "1a", 0, 0, 0], ["Pd", "1b", 0.5, 0.5, 0], ["Pd", "2g", 0, 0.5, 0.6367], ["Au", "1c", 0.5, 0.5, 0.5], ["Sn", "1d", 0, 0, 0.5], ["Sn", "2g", 0, 0.5, 0.8765]], "relaxed_in": "r²SCAN", "starting_structure": "a calculated one from the Alexandria database"}, "values": {"sites": {"Au": {"isomer_shift_mm_per_s": null, "quadrupole_splitting_mm_per_s": 0.86, "Vzz_1e21_V_per_m2": 8.12, "asymmetry": 0, "Vzz_axis": "along c"}}}, "ground_state": {"method": "r²SCAN", "program": "dft", "energy_above_hull_meV_per_atom": 34, "magnetic_order": "none"}, "notes_on_the_results": {"notes": ["The parameters are for atoms at rest. Velocities are for the γ ray of 77.3 keV. The splitting has the sign of eQVzz, for the ground level's tabulated quadrupole moment Q of +547 mb (Stone, IAEA, INDC(NDS)-0833, 2021).", "At Au the isomer shift comes out as +2.62 mm/s.", "By Löwdin's projections in the DFT code, Au's d orbitals hold 9.72 electrons, and dxy + dx²−y² − (dxz + dyz)/2 − dz² is −0.02, with z along the axis of Vzz. These counts move charge from anions to cations, so they compare only between sites with like neighbours, and to about 0.03 electron. A positive imbalance makes Vzz more positive, but uneven p orbitals, which aren't counted, often outweigh it.", "The isomer shift is against a source in Pt, from the density at the nucleus by a straight line that is fitted to the measured shifts of 12 sites. It misses those by nearly a fifth of their range, so the shift isn't given as a value."]}, "run_times": {"this_property": ["r²SCAN single point with electric field gradients (10 atoms, 1,690 k-points): 2.8 min on 4 vCPUs (Intel Xeon).", "r²SCAN single point with electric field gradients on a coarser k-mesh as a check (10 atoms, 784 k-points): 99 s on 4 vCPUs (Intel Xeon).", "r²SCAN single point (10 atoms, 384 k-points): 48 s on 4 vCPUs (AMD EPYC).", "Together these used 21 vCPU-minutes."]}}